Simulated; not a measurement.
{"formula": "CaNi3(P2O7)2", "space_group": "P2_1/c", "property": "phonon spectrum", "method": {"name": "harmonic phonons by finite displacements in r²SCAN+U", "program": "The DFT code for the forces and phonopy 4.13 for the interpolation, with our own scripts for the force constants and sums", "known_error": "In our tests of r²SCAN on magnetic insulators, mostly with a U, the highest optical frequency at Γ, without any longitudinal shift, was typically 1% from the measured one and at worst 35% (17 crystals), and the entropy, which lacks the spins' part, up to 22% too low (4)."}, "notes": ["The force constants are from frozen waves at 8 distinct wavevectors, on a superlattice that is at least 14 Å across.", "The LO–TO splitting is from Born charges and ε∞ found by perturbation theory with PBEsol+U, on the crystal as relaxed in PBEsol+U, with a U of 6.2 eV on Ni, so the longitudinal modes and the highest frequency are less sure than the rest.", "The optical frequencies at Γ are without the shift of the longitudinal modes.", "The sums over the modes are given whether or not the crystal survives to each temperature, and leave out anharmonicity, thermal expansion and the spins' part.", "An instability between the calculated wavevectors could be missed, as could a weak one to a uniform strain.", "The Debye temperature is that of a Debye spectrum with the same mean frequency, and can lie far from the usual one, which rests on the sound waves.", "The dispersion's lines are in the reciprocal axes of the conventional cell, and run from Γ up to the wave that doubles the primitive cell. A point with * is interpolated, which is least sure for the lowest branches, and can make a real mode imaginary. At ζ = 0 the longitudinal modes have their shift for that direction. Only the lowest and the highest modes are listed, and … stands for the rest.", "Wavevectors q are in the reciprocal axes of the conventional cell.", "The remaining notes are on the crystal's structure and ground state.", "In our tests on oxides of divalent Mn or Ni, the gap in r²SCAN with a U was mostly too narrow, by up to 1.8 eV.", "r²SCAN+U can choose the wrong magnetic order, or give one to a crystal that really has none."], "structure": {"cell": {"a": 7.323, "b": 7.58, "c": 9.396, "beta": 111.93}, "sites": [["Ca", "2a", 0, 0, 0], ["Ni", "2b", 0.5, 0, 0], ["Ni", "4e", 0.3154, 0.1272, 0.4751], ["P", "4e", 0.0968, 0.0663, 0.7029], ["P", "4e", 0.3802, 0.7049, 0.1915], ["O", "4e", 0.1093, 0.5262, 0.8054], ["O", "4e", 0.1212, 0.1934, 0.5873], ["O", "4e", 0.173, 0.623, 0.1749], ["O", "4e", 0.2269, 0.1196, 0.8693], ["O", "4e", 0.3307, 0.6212, 0.6065], ["O", "4e", 0.4713, 0.5765, 0.1125], ["O", "4e", 0.4903, 0.7133, 0.3643]], "relaxed_in": "r²SCAN+U (U = 2.4 eV on Ni)", "starting_structure": "a calculated one from the Materials Project"}, "values": {"has_imaginary_modes": false, "highest_frequency_cm-1": 1232, "optical_frequencies_at_gamma_cm-1": [105, 108, 110, 126, 131, 140, 143, 144, 145, 146, 147, 153, 154, 161, 161, 165, 169, 170, 177, 178, 182, 186, 191, 193, 196, 197, 201, 209, 210, 213, 220, 225, 226, 228, 231, 233, 233, 249, 250, 251, 254, 255, 258, 260, 260, 264, 270, 271, 274, 274, 281, 294, 295, 295, 307, 311, 316, 372, 377, 381, 384, 390, 391, 392, 396, 405, 410, 418, 422, 457, 459, 470, 472, 477, 483, 492, 498, 516, 516, 521, 531, 533, 537, 538, 538, 556, 557, 564, 564, 573, 583, 585, 587, 608, 615, 630, 632, 740, 740, 752, 753, 933, 933, 942, 944, 1000, 1003, 1029, 1042, 1047, 1049, 1052, 1052, 1054, 1067, 1068, 1068, 1092, 1093, 1101, 1123, 1128, 1131, 1142, 1145, 1169, 1171, 1179, 1219], "highest_longitudinal_frequency_at_gamma_cm-1": 1232, "frequencies_at_zone_boundary_cm-1": {"q = (0, 0, 1/2)": [70, 70, 80, 80, 115, 115, 130, 130, 135, 135, 142, 142, 146, 146, 151, 151, 157, 157, 168, 168, 176, 176, 180, 180, 188, 188, 190, 190, 202, 202, 207, 207, 220, 220, 224, 224, 231, 231, 238, 238, 240, 240, 249, 249, 256, 256, 262, 262, 266, 266, 272, 272, 282, 282, 302, 302, 314, 314, 326, 326, 373, 373, 384, 384, 388, 388, 400, 400, 404, 404, 423, 423, 455, 455, 473, 473, 481, 481, 494, 494, 518, 518, 525, 525, 532, 532, 542, 542, 557, 557, 569, 569, 582, 582, 584, 584, 611, 611, 632, 632, 740, 740, 753, 753, 930, 930, 948, 948, 1015, 1015, 1030, 1030, 1048, 1048, 1051, 1051, 1065, 1065, 1070, 1070, 1096, 1096, 1117, 1117, 1138, 1138, 1153, 1153, 1171, 1171, 1220, 1220], "q = (1/2, 0, 0)": [77, 83, 90, 100, 105, 117, 122, 125, 129, 133, 134, 139, 144, 152, 156, 156, 161, 163, 168, 178, 178, 183, 183, 188, 188, 194, 195, 201, 205, 207, 212, 214, 215, 217, 219, 219, 225, 229, 230, 230, 233, 241, 246, 246, 250, 255, 258, 264, 268, 272, 272, 273, 274, 276, 279, 293, 302, 306, 313, 324, 370, 375, 388, 388, 395, 398, 399, 405, 409, 412, 421, 423, 453, 455, 464, 475, 477, 480, 491, 502, 516, 518, 524, 527, 531, 534, 534, 541, 559, 565, 568, 575, 576, 584, 590, 605, 609, 612, 630, 632, 734, 737, 753, 761, 934, 935, 942, 952, 1016, 1020, 1039, 1041, 1048, 1049, 1050, 1052, 1056, 1065, 1074, 1083, 1092, 1099, 1101, 1124, 1125, 1128, 1145, 1149, 1166, 1167, 1212, 1223], "q = (0, 1/2, 0)": [78, 78, 89, 89, 109, 109, 126, 126, 130, 130, 134, 134, 143, 143, 155, 155, 160, 160, 171, 171, 176, 176, 184, 184, 185, 185, 198, 198, 206, 206, 207, 207, 220, 220, 229, 229, 230, 230, 238, 238, 242, 242, 249, 249, 252, 252, 258, 258, 262, 262, 271, 271, 283, 283, 292, 292, 303, 303, 317, 317, 379, 379, 386, 386, 388, 388, 398, 398, 409, 409, 418, 418, 462, 462, 467, 467, 487, 487, 492, 492, 517, 517, 523, 523, 534, 534, 538, 538, 564, 564, 569, 569, 579, 579, 586, 586, 622, 622, 631, 631, 746, 746, 749, 749, 931, 931, 954, 954, 1001, 1001, 1034, 1034, 1049, 1049, 1055, 1055, 1059, 1059, 1071, 1071, 1092, 1092, 1117, 1117, 1142, 1142, 1154, 1154, 1171, 1171, 1207, 1207], "q = (1/2, 0, 1/2)": [78, 78, 96, 96, 119, 119, 121, 121, 131, 131, 131, 131, 140, 140, 159, 159, 162, 162, 167, 167, 174, 174, 186, 186, 187, 187, 200, 200, 206, 206, 215, 215, 218, 218, 225, 225, 226, 226, 235, 235, 242, 242, 243, 243, 253, 253, 261, 261, 266, 266, 272, 272, 283, 283, 292, 292, 304, 304, 309, 309, 370, 370, 394, 394, 397, 397, 401, 401, 404, 404, 422, 422, 453, 453, 472, 472, 477, 477, 495, 495, 517, 517, 527, 527, 530, 530, 542, 542, 561, 561, 568, 568, 582, 582, 601, 601, 609, 609, 632, 632, 736, 736, 758, 758, 931, 931, 956, 956, 1004, 1004, 1038, 1038, 1045, 1045, 1055, 1055, 1061, 1061, 1075, 1075, 1094, 1094, 1118, 1118, 1124, 1124, 1153, 1153, 1166, 1166, 1221, 1221], "q = (1/2, 1/2, 0)": [90, 90, 101, 101, 111, 111, 118, 118, 129, 129, 141, 141, 143, 143, 150, 150, 169, 169, 175, 175, 177, 177, 181, 181, 199, 199, 202, 202, 205, 205, 212, 212, 214, 214, 222, 222, 227, 227, 229, 229, 239, 239, 251, 251, 256, 256, 260, 260, 264, 264, 266, 266, 271, 271, 287, 287, 302, 302, 314, 314, 379, 379, 392, 392, 397, 397, 400, 400, 409, 409, 424, 424, 458, 458, 467, 467, 484, 484, 495, 495, 515, 515, 524, 524, 533, 533, 537, 537, 559, 559, 567, 567, 580, 580, 587, 587, 623, 623, 628, 628, 745, 745, 753, 753, 934, 934, 948, 948, 1018, 1018, 1031, 1031, 1047, 1047, 1052, 1052, 1063, 1063, 1075, 1075, 1092, 1092, 1115, 1115, 1127, 1127, 1151, 1151, 1174, 1174, 1212, 1212], "q = (0, 1/2, 1/2)": [98, 98, 101, 101, 103, 103, 105, 105, 123, 123, 137, 137, 149, 149, 158, 158, 169, 169, 171, 171, 172, 172, 182, 182, 185, 185, 199, 199, 201, 201, 212, 212, 220, 220, 224, 224, 228, 228, 239, 239, 240, 240, 247, 247, 251, 251, 264, 264, 266, 266, 278, 278, 281, 281, 288, 288, 302, 302, 323, 323, 377, 377, 383, 383, 394, 394, 394, 394, 413, 413, 418, 418, 459, 459, 462, 462, 489, 489, 490, 490, 520, 520, 521, 521, 533, 533, 539, 539, 563, 563, 573, 573, 581, 581, 583, 583, 621, 621, 627, 627, 746, 746, 748, 748, 932, 932, 946, 946, 1017, 1017, 1029, 1029, 1049, 1049, 1052, 1052, 1065, 1065, 1068, 1068, 1094, 1094, 1118, 1118, 1149, 1149, 1149, 1149, 1166, 1166, 1209, 1209], "q = (1/2, 1/2, 1/2)": [100, 100, 103, 103, 106, 106, 116, 116, 122, 122, 133, 133, 145, 145, 148, 148, 163, 163, 168, 168, 177, 177, 188, 188, 196, 196, 202, 202, 208, 208, 214, 214, 218, 218, 225, 225, 229, 229, 232, 232, 242, 242, 249, 249, 250, 250, 256, 256, 260, 260, 268, 268, 273, 273, 295, 295, 305, 305, 309, 309, 381, 381, 386, 386, 400, 400, 401, 401, 412, 412, 420, 420, 458, 458, 466, 466, 488, 488, 488, 488, 517, 517, 525, 525, 531, 531, 540, 540, 557, 557, 566, 566, 583, 583, 586, 586, 622, 622, 629, 629, 749, 749, 749, 749, 932, 932, 951, 951, 1005, 1005, 1036, 1036, 1047, 1047, 1052, 1052, 1064, 1064, 1072, 1072, 1092, 1092, 1117, 1117, 1134, 1134, 1145, 1145, 1174, 1174, 1214, 1214]}, "dispersion_cm-1": {"(ζ, 0, 0)": {"ζ = 0": [0, 0, 0, 105, 108, 111, 126, 131, 140, 144, 144, 145, 146, 147, 153, 154, 161, "…", 1145, 1169, 1171, 1206, 1219], "ζ = 1/4*": [45, 50, 79, 111, 112, 114, 117, 130, 131, 137, 138, 142, 144, 150, 151, "…", 1147, 1157, 1178, 1209, 1221], "ζ = 1/2": [77, 83, 90, 100, 105, 117, 122, 125, 129, 133, 134, 139, 144, 152, 156, "…", 1149, 1166, 1167, 1212, 1223]}, "(0, ζ, 0)": {"ζ = 0": [0, 0, 0, 105, 108, 110, 126, 131, 141, 143, 144, 146, 147, 152, 154, 157, 161, "…", 1145, 1171, 1179, 1205, 1219], "ζ = 1/4*": [42, 47, 69, 101, 107, 110, 124, 125, 134, 135, 140, 142, 144, 149, 156, "…", 1148, 1163, 1182, 1206, 1213], "ζ = 1/2": [78, 78, 89, 89, 109, 109, 126, 126, 130, 130, 134, 134, 143, 143, 155, 155, 160, 160, 171, 171, 176, 176, 184, 184, 185, 185, 198, 198, 206, 206, "…", 1117, 1117, 1142, 1142, 1154, 1154, 1171, 1171, 1207, 1207]}, "(0, 0, ζ)": {"ζ = 0": [0, 0, 0, 105, 108, 119, 126, 131, 140, 144, 144, 145, 146, 147, 153, 155, 161, "…", 1162, 1169, 1171, 1217, 1219], "ζ = 1/4*": [38, 40, 72, 101, 102, 117, 118, 126, 139, 141, 144, 144, 147, 149, 153, "…", 1162, 1165, 1173, 1218, 1220], "ζ = 1/2": [70, 70, 80, 80, 115, 115, 130, 130, 135, 135, 142, 142, 146, 146, 151, 151, 157, 157, 168, 168, 176, 176, 180, 180, 188, 188, 190, 190, 202, 202, "…", 1117, 1117, 1138, 1138, 1153, 1153, 1171, 1171, 1220, 1220]}}, "density_of_states": {"bin_width_cm-1": 100, "percent_of_modes": [2, 19, 21, 9, 10, 12, 3, 3, 0, 3, 11, 6, 1]}, "mean_frequency_cm-1": 494, "mean_frequency_by_element_cm-1": {"Ca": 168, "Ni": 214, "P": 648, "O": 533}, "debye_temperature_of_the_mean_frequency_K": 947, "widest_gap_cm-1": 169, "branch_groups": [{"branches": 60, "range_cm-1": [0, 340], "kinetic_energy_percent": {"O": 50, "Ni": 29, "P": 12}}, {"branches": 12, "range_cm-1": [370, 426], "kinetic_energy_percent": {"O": 87}}, {"branches": 8, "range_cm-1": [453, 502], "kinetic_energy_percent": {"O": 88, "P": 11}}, {"branches": 8, "range_cm-1": [513, 544], "kinetic_energy_percent": {"O": 76, "P": 23}}, {"branches": 12, "range_cm-1": [556, 640], "kinetic_energy_percent": {"O": 76, "P": 22}}, {"branches": 4, "range_cm-1": [734, 761], "kinetic_energy_percent": {"O": 50, "P": 50}}, {"branches": 2, "range_cm-1": [930, 935], "kinetic_energy_percent": {"O": 82, "P": 18}}, {"branches": 2, "range_cm-1": [942, 965], "kinetic_energy_percent": {"O": 83, "P": 17}}, {"branches": 12, "range_cm-1": [1000, 1084], "kinetic_energy_percent": {"O": 78, "P": 22}}, {"branches": 12, "range_cm-1": [1091, 1232], "kinetic_energy_percent": {"O": 57, "P": 43}}], "zero_point_energy_meV_per_atom": 91.8, "vibrational_free_energy_meV_per_atom": {"50 K": 92, "100 K": 91, "200 K": 84, "298 K": 71, "600 K": 0, "1000 K": -146}, "vibrational_entropy_J_per_K_mol_atoms": {"50 K": 0.7, "100 K": 3.3, "200 K": 9.9, "298 K": 15.6, "600 K": 29.0, "1000 K": 40.6}, "isochoric_heat_capacity_J_per_K_mol_atoms": {"50 K": 1.9, "100 K": 6.3, "200 K": 12.6, "298 K": 16.3, "600 K": 21.5, "1000 K": 23.5}, "isochoric_specific_heat_at_298_K_J_per_g_K": 0.635, "mean_on_site_force_constant_N_per_m": {"Ca": 79, "Ni": 186, "P": 1026, "O": 369}, "rms_displacement_along_one_axis_at_298_K_Å": {"Ca": 0.096, "Ni": 0.07, "P": 0.063, "O": 0.084}, "rms_displacement_along_one_axis_at_0_K_Å": {"Ca": 0.053, "Ni": 0.04, "P": 0.039, "O": 0.056}, "rms_displacement_by_axis_at_298_K_Å": {"Ca": {"a": 0.083, "b": 0.097, "c": 0.1}, "Ni": {"a": 0.071, "b": 0.069, "c": 0.07}, "P": {"a": 0.063, "b": 0.066, "c": 0.061}, "O": {"a": 0.084, "b": 0.083, "c": 0.085}}}, "ground_state": {"method": "r²SCAN+U", "program": "dft", "energy_above_hull_meV_per_atom": 0, "magnetic_order": "antiferromagnetic"}, "notes_on_the_results": {"notes": ["The zone's boundary is listed only where a wave doubles the cell. The softest mode there has 43% of its kinetic energy on O, 30% on Ni and 21% on P. O moves furthest.", "The forces are those of its calculated antiferromagnetic order at 0 K."]}, "run_times": {"this_property": ["r²SCAN+U single point, 308 runs (spin-polarised): from 27 s (44 atoms, 32 k-points) to 3.7 min (88 atoms, 16 k-points) on 16 vCPUs, summing to 6.4 h.", "PBEsol+U single point, 2 runs (44 atoms, spin-polarised): 17 s (24 k-points) and 47 s (90 k-points) on 16 vCPUs (AMD EPYC).", "PBEsol+U relaxation (44 atoms, 24 k-points, spin-polarised, 6 steps): 45 s on 16 vCPUs (AMD EPYC).", "PBEsol+U single point with band energies, 2 runs (44 atoms, 90 k-points, spin-polarised): 1.7 min (bands at 94 k-points) and 1.8 min (bands at 118 k-points) on 16 vCPUs (AMD EPYC).", "PBEsol+U DFPT permittivity and Born charges with their ground state (44 atoms, 24 k-points, further k-points of its own for the field's response, spin-polarised): 2.6 min on 16 vCPUs (AMD EPYC).", "phonopy, phonon spectrum and thermal properties from given force constants (44 atoms): 15 s on 4 vCPUs (AMD EPYC).", "phonopy, phonon density of states from given force constants (44 atoms): 6 s on 4 vCPUs (AMD EPYC).", "phonopy, phonon dispersion from given force constants (44 atoms): 2 s on 4 vCPUs (AMD EPYC).", "Together these used 105 vCPU-hours."]}}